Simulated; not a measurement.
{"formula": "Cs2Rb3AgCl6", "space_group": "C2/m", "property": "electric field gradients and quadrupole couplings", "method": {"name": "r²SCAN+rVV10", "program": "dft", "known_error": "In our tests on 74 crystals, 83 quadrupole couplings of various elements lay typically 10% from the measured ones, and within 25% four times in five, though small ones can be far off."}, "notes": ["The gradients are for atoms at rest. Vzz is the tensor's principal value of largest size. A coupling is the size of eQVzz/h, for the isotope's tabulated quadrupole moment Q (Stone, IAEA, INDC(NDS)-0833, 2021). A site's number counts its element's sites in the structure's order.", "The remaining notes are on the crystal's structure and ground state.", "r²SCAN+rVV10 puts Cu's and Ag's filled d levels too high, so such a compound's gap is typically 1 to 2 eV too narrow, and can close."], "structure": {"cell": {"a": 8.131, "b": 13.894, "c": 7.906, "beta": 109.12}, "sites": [["Cs", "4g", 0, 0.1704, 0], ["Rb", "2c", 0, 0, 0.5], ["Rb", "4h", 0, 0.3341, 0.5], ["Ag", "2b", 0, 0.5, 0], ["Cl", "4i", 0.3148, 0, 0.201], ["Cl", "8j", 0.2481, 0.1595, 0.7336]], "relaxed_in": "r²SCAN+rVV10", "starting_structure": "a calculated one from the Alexandria database"}, "values": {"sites": {"Cs": {"Vzz_1e21_V_per_m2": -4.37, "asymmetry": 0.38, "isotope": "133Cs", "quadrupole_coupling_size_MHz": 0.362, "highest_NQR_line_MHz": 0.076}, "Rb1": {"Vzz_1e21_V_per_m2": 9.56, "asymmetry": 0.12, "isotope": "87Rb", "quadrupole_coupling_size_MHz": 30.9, "highest_NQR_line_MHz": 15.5}, "Rb2": {"Vzz_1e21_V_per_m2": -2.86, "asymmetry": 0.52, "isotope": "87Rb", "quadrupole_coupling_size_MHz": 9.25, "highest_NQR_line_MHz": 4.83}, "Ag": {"Vzz_1e21_V_per_m2": -12.1, "asymmetry": 0.15}, "Cl1": {"Vzz_1e21_V_per_m2": 8.25, "asymmetry": 0.03, "Vzz_axis": "towards a neighbouring Ag", "isotope": "35Cl", "quadrupole_coupling_size_MHz": 16.3, "highest_NQR_line_MHz": 8.15}, "Cl2": {"Vzz_1e21_V_per_m2": 1.41, "asymmetry": 0.38, "Vzz_axis": "along its bonds to Ag and Rb", "isotope": "35Cl", "quadrupole_coupling_size_MHz": 2.78, "highest_NQR_line_MHz": 1.42}}}, "ground_state": {"method": "r²SCAN+rVV10", "program": "dft", "energy_above_hull_meV_per_atom": 72, "magnetic_order": "none"}, "notes_on_the_results": {"notes": ["By Löwdin's projections, Cl1's p orbital along the axis of Vzz holds 1.82 electrons, and the two across it 1.90 each on average; Cl2's p orbital along the axis of Vzz holds 1.90 electrons, and the two across it 1.89 each on average. These counts move charge from anions to cations, so they compare only between sites with like neighbours, and to about 0.03 electron. In our tests an imbalance of under 0.2 electron followed the gradient poorly."]}, "run_times": {"this_property": ["r²SCAN+rVV10 single point with electric field gradients (12 atoms, 96 k-points): 13 s on 16 vCPUs (Intel Xeon).", "r²SCAN+rVV10 single point (12 atoms, 96 k-points): 6 s on 16 vCPUs (AMD EPYC).", "Together these used 5.1 vCPU-minutes."]}}